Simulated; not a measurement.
{"formula": "Cs3SrCd2Cl9", "space_group": "P-3m1", "property": "refractive index and optical absorption", "method": {"name": "r²SCAN+rVV10 by independent particles, moved to HSE06's gap, without excitons, local fields, phonons or spin–orbit coupling", "program": "dft", "known_error": "In our tests on 54 crystals with direct gaps over 1.2 eV, it missed the refractive index measured below the gap by 3% on average, while Abbe numbers were about a quarter too high, and absorption near the edge was often only half the measured."}, "notes": ["The onsets rest on HSE06's gap, which is too narrow in such halides, and leave out excitons, which lower a real edge and so take back part of that error. In our tests on five, that gap lay from 1.5 eV under the measured edge of absorption to 0.3 above it.", "The remaining notes are on the crystal's structure and ground state.", "The gap of a halide in r²SCAN+rVV10 is typically 25 to 35% too narrow, by our tests."], "values": {"refractive_index_at_long_wavelengths": 1.72, "electronic_permittivity": 2.96, "refractive_index_at_589_nm": 1.75, "birefringence_at_long_wavelengths": 0.001, "birefringence_at_589_nm": 0.002, "abbe_number": 40, "onset_of_direct_absorption_at_1_per_μm_eV": 4.98, "onset_above_band_gap_eV": 0.37, "onset_of_direct_absorption_at_10_per_μm_eV": 5.79, "direct_absorption_at_589_nm_per_μm": 0, "efficiency_of_an_ideal_solar_cell_0.5_μm_thick_by_direct_absorption_percent": 0.0}, "structure": {"cell": {"a": 7.548, "c": 9.287}, "sites": [["Cs", "1a", 0, 0, 0], ["Cs", "2d", "1/3", "2/3", 0.3265], ["Sr", "1b", 0, 0, 0.5], ["Cd", "2d", "1/3", "2/3", 0.8428], ["Cl", "3e", 0.5, 0, 0], ["Cl", "6i", 0.1731, 0.8269, 0.6779]], "relaxed_in": "r²SCAN+rVV10", "starting_structure": "a calculated one from the Alexandria database"}, "ground_state": {"method": "r²SCAN+rVV10", "program": "dft", "energy_above_hull_meV_per_atom": 13, "magnetic_order": "none"}, "notes_on_the_results": {"notes": ["Every transition is moved up by 0.74 eV, which makes the least direct gap 4.63 eV, as in HSE06. That is also its band gap, to within 0.02 eV.", "The transition across r²SCAN+rVV10's least direct gap, at Γ, is weak: its Kane energy 2|p|²/m is 0.28 eV, as a mean over polarisations (0.42 across c and 0.00 along c). That is summed over the 2 transitions within about 0.03 eV of the lowest. The first transition at that point whose mean Kane energy is 1 eV or more lies 0.37 eV higher.", "Direct absorption that is under 1 per μm, but can still matter in a thick piece, begins at the least direct gap of 4.63 eV.", "The polarisations' onsets lie close together: their spread, from where one reaches 1 per μm to where all do, is 0.05 eV.", "Up to 12 eV, the mean ε₂, smoothed by 0.1 eV, has peaks of 0.80 at 6.2 eV, 4.5 at 8.4 eV, 4.1 at 9.0 eV and 3.5 at 10.4 eV."]}, "run_times": {"this_property": ["HSE06 single point with band energies (15 atoms, 18 k-points, bands at 2 k-points): 34 s on 16 vCPUs (Intel Xeon).", "r²SCAN+rVV10 single point with independent-particle optics (15 atoms, 36 k-points, 155 bands, k·p interpolation between the k-points): 1.7 min on 4 vCPUs (Intel Xeon).", "r²SCAN+rVV10 single point with independent-particle optics (15 atoms, 36 k-points, 1 k-point for the optics, 44 empty bands): 55 s on 4 vCPUs (Intel Xeon).", "Together these used 20 vCPU-minutes."]}}